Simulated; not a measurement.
{"title": "HF breaking the last Si–Si back bond of (*Si)SiBr₃, with H₂O as the proton's relay, on Si(111), with one H on each top Si atom", "sort": "cleavage of the last back bond", "process": "chemical etching, by neutral molecules or atoms in a vacuum, with no ions, light or solvent", "equation": "(*Si)SiBr₃ + HF(g) + H₂O(g) → *SiH + H₂O(g) + SiBr₃F(g)", "notation": "A star marks an atom that is bound to the rest of the solid, a dot a dangling bond, and (g) one molecule or atom in the gas.", "surface": "Si(111), with one H on each top Si atom. In place of one H, a further Si atom with Br, Br and Br was bound to the surface.", "molecules": ["HF, hydrogen fluoride", "H₂O, water"], "series": [{"series": "A molecule breaks one of a surface atom's bonds (the etchant: HF; the surface: Si(111), with one H on each top Si atom; the site: 1; the bond: to *Si (a back bond); the atom's end groups: Br₃; the atom's bonds to the solid: 1; the added atom: Si)", "what_changes": "the proton's relay", "here": "H₂O"}, {"series": "A molecule breaks one of a surface atom's bonds (the etchant: HF; the proton's relay: H₂O; the surface: Si(111), with one H on each top Si atom; the site: 1; the bond: to *Si (a back bond); the atom's bonds to the solid: 1; the added atom: Si)", "what_changes": "the atom's end groups", "here": "Br₃"}], "method": {"slab": "The slab was cut from the bulk crystal, with 3 bilayers and an H-capped back. The lowest bilayer and its H are held. For this record DFT relaxed all but the 27 held atoms of the slab's 75 (Si₅₅H₁₇Br₃), in a periodic cell of 11.53 by 11.53 Å at 120° (1.15 nm²) that is 27.5 Å high.", "dft": "Plane-wave PAW DFT, with a cutoff of 570 eV (around which the plane waves fade out), a 2×2 mesh of k-points shifted from Γ by 0.5 and 0.5 of a step, Gaussian smearing of 0.01 eV and a dipole correction. Each gas is one molecule in a box, at the same cutoff. Structures were converged on r²SCAN+rVV10's own forces, to 0.03 eV/Å unless a doubt says otherwise, by our optimiser, in which a learned potential only chooses the next point. Each energy is then a single point with a search for lower electronic states, magnetic ones included. The values in HSE06-D3(BJ), rev-vdW-DF2, RPBE and ωB97M-V are such single points on r²SCAN+rVV10's structures, and not those methods' own minima or saddles. RPBE has no dispersion term, so can put a state that dispersion binds, as it does a large adsorbed molecule, far too high.", "search": "Paths were searched with the potential PET-MAD (PET-MAD-S 1.6, learned from r²SCAN without spin), with D3(BJ) added. From 1 choice of reacting atoms it relaxed 176 poses with the bonds half made, tried to climb from 26 of them to saddles, and drove the bonds from 16 other starts, and found 23 paths, repeats included. 3 of the lowest paths were then tried in DFT. The record gives one that runs downhill from the gas if there is one, and otherwise the lowest, preferring those without side reactions. Each saddle has a negative curvature in DFT, and was followed down on both sides. A lower path, or another reaction altogether, may exist. Any barrier between the gas and the path's start wasn't searched for in DFT. Beside those counts, a second search from 40 new starts, with another learned potential, offered DFT one further path. The lowest product was also sought by a second search, from new starts.", "clusters": "A value “on a cluster” is the slab's in ωB97M-V, plus the named method's less ωB97M-V's on H12Br3FOSi5, which is cut from each structure around the reacting atoms, with H on its 9 cut bonds. A gas is its own cluster. Those runs are the DFT code's, all-electron and scalar-relativistic, with the functionals in x2c-TZVPPall with added diffuse functions, and with no counterpoise correction. CCSD(T) is on restricted Hartree–Fock orbitals, with a frozen core and frozen natural orbitals, in x2c-TZVPPall, and MP2 adds the step to x2c-QZVPPall with diffuse functions, without extrapolating. Whatever the cluster leaves out, such as most of a molecule's binding by dispersion, stays the hybrid's. As a test of the cut, the change from r²SCAN+rVV10 to ωB97M-V in the reaction energy differs by 0.14 eV between cluster and slab, or 15% of that value.", "zero_point_terms": "They are harmonic, from the vibrations of 13 atoms at and around the reacting bonds, with all the others held.", "warnings": "The optimiser's points go through the program's interface for dynamics, which can warn of a trajectory's energy whenever the search jumps to an unrelated structure. A real change of electronic state at a given structure shows against its single point, and is then listed as a doubt."}, "known_errors": ["Where 17 saddles from the same search were set against experiments, mostly for small molecules on silicon and metals, r²SCAN+rVV10's energy from the gas was off by 0.38 eV on average (70% of their mean size), and too low in 16. Against seven measured activation energies of eliminations from silanes, halodisilanes and germanes in the gas, r²SCAN+rVV10 with zero-point terms was off by 0.18 eV on average (8%), and missed our mark on the changes between like reactions (0.28 eV off, or about 100% of their mean size). On those molecules ωB97M-V (7%) and CCSD(T) (5%) met our marks. The highest step of one atom's removal didn't predict the measured activation energies of eight whole etches of Si and SiO₂, and missed our mark. Three of those, all by halogens or their atoms, had a stage for which no path to a stable product was found, and the other five were off by 0.8 eV on average (about 80%).", "In a random 44 steps with a whole barrier, a harder search from another seed moved that by a mean 0.04 eV (3%), and lowered no highest saddle by over 0.05 eV, but in two it found only a barrier 0.3 or 0.5 eV (5 or 48%) higher. Of eight with a partial or stray path, it lowered one by 1.05 eV (75% of those barriers' mean). Of 11 with no barrier, it gave a saddle in one. ", "Energies are electronic ones, extrapolated to no smearing, with no zero-point, thermal or entropy terms and no spin–orbit coupling. They hold for this slab and coverage, and the slab's size wasn't varied for this case."], "doubts": ["Some of these results are doubtful; see the notes after them."], "reacting_bonds": {"mechanism_searched": "The reacting Si atom gains F, and the Si atom from which it parts gains H. The proton goes by way of H₂O, which takes it and gives up one of its own.", "site_and_mechanism": "by a relay", "bonds_to_form": ["Si72–F76", "O78–H77", "Si46–H79"], "bonds_to_break": ["F76–H77", "O78–H79", "Si72–Si46"]}, "outcome": "One saddle was found on the path.", "values": [{"quantity": "barrier, for a later part of the step", "definition": "The energy of the saddle less that of the adsorbed complex. The path itself starts 0.57 eV above the latter, and no barrier between those two was calculated.", "eV": {"r²SCAN+rVV10": 1.85, "CCSD(T) on a cluster": 2.36, "HSE06-D3(BJ)": 2.11, "rev-vdW-DF2": 1.88, "RPBE": 2.07, "ωB97M-V": 2.19}, "agreement": "The slab's 4 methods with dispersion span 0.34 eV, or 18% of r²SCAN+rVV10's value.", "zero_point_term_to_add_eV": {"r²SCAN+rVV10": -0.03}}, {"quantity": "saddle's energy from the gas, for a later part of the step", "definition": "The energy of the saddle less that of the reactants apart. It's negative where the saddle lies below the gas's level.", "eV": {"r²SCAN+rVV10": 1.08, "CCSD(T) on a cluster": 1.67, "HSE06-D3(BJ)": 1.39, "rev-vdW-DF2": 1.17, "RPBE": 1.77, "ωB97M-V": 1.48}, "agreement": "The slab's 4 methods with dispersion agree on the sign, and span 0.40 eV, or 37% of r²SCAN+rVV10's value. RPBE, without dispersion, has the same sign as r²SCAN+rVV10.", "zero_point_term_to_add_eV": {"r²SCAN+rVV10": 0.12}}, {"quantity": "reverse barrier, for a part of the step", "definition": "The energy of the saddle less that of the path's end.", "eV": {"r²SCAN+rVV10": 2.48, "CCSD(T) on a cluster": 2.94, "HSE06-D3(BJ)": 2.42, "rev-vdW-DF2": 2.37, "RPBE": 3.02, "ωB97M-V": 2.81}, "agreement": "The slab's 4 methods with dispersion span 0.44 eV, or 18% of r²SCAN+rVV10's value.", "zero_point_term_to_add_eV": {"r²SCAN+rVV10": 0.06}}, {"quantity": "adsorption energy", "definition": "The energy of the adsorbed complex less that of the reactants apart. It's negative where the gas binds, before it reacts. Only places near the reacting sites were searched.", "eV": {"r²SCAN+rVV10": -0.77, "CCSD(T) on a cluster": -0.68, "HSE06-D3(BJ)": -0.72, "rev-vdW-DF2": -0.72, "RPBE": -0.3, "ωB97M-V": -0.71}, "agreement": "The slab's 4 methods with dispersion agree on the sign, and span 0.06 eV, or 8% of r²SCAN+rVV10's value. RPBE, without dispersion, has the same sign as r²SCAN+rVV10.", "zero_point_term_to_add_eV": {"r²SCAN+rVV10": 0.15}}, {"quantity": "reaction energy", "definition": "The energy of the products apart less that of the reactants apart. It's negative where the step releases energy. The surface after was relaxed from this path's end, and may not be in its lowest form.", "eV": {"r²SCAN+rVV10": -0.97, "CCSD(T) on a cluster": -0.8, "HSE06-D3(BJ)": -0.45, "rev-vdW-DF2": -0.78, "RPBE": -1.45, "ωB97M-V": -0.85}, "agreement": "The slab's 4 methods with dispersion agree on the sign, and span 0.52 eV, or 54% of r²SCAN+rVV10's value. RPBE, without dispersion, has the same sign as r²SCAN+rVV10.", "zero_point_term_to_add_eV": {"r²SCAN+rVV10": 0.02}}, {"quantity": "reaction energy before anything leaves", "definition": "The energy of the path's end less that of the reactants apart.", "eV": {"r²SCAN+rVV10": -1.4, "CCSD(T) on a cluster": -1.27, "HSE06-D3(BJ)": -1.03, "rev-vdW-DF2": -1.21, "RPBE": -1.25, "ωB97M-V": -1.33}, "agreement": "The slab's 4 methods with dispersion agree on the sign, and span 0.37 eV, or 26% of r²SCAN+rVV10's value. RPBE, without dispersion, has the same sign as r²SCAN+rVV10.", "zero_point_term_to_add_eV": {"r²SCAN+rVV10": 0.06}}, {"quantity": "desorption energy of what leaves", "definition": "The energy of the products apart less that of the path's end. It includes the surface's relaxation afterwards, and no barrier to it was searched for.", "eV": {"r²SCAN+rVV10": 0.42, "CCSD(T) on a cluster": 0.47, "HSE06-D3(BJ)": 0.58, "rev-vdW-DF2": 0.42, "RPBE": -0.2, "ωB97M-V": 0.48}, "agreement": "The slab's 4 methods with dispersion agree on the sign, and span 0.16 eV, or 38% of r²SCAN+rVV10's value. RPBE, without dispersion, has the opposite sign to r²SCAN+rVV10.", "zero_point_term_to_add_eV": {"r²SCAN+rVV10": -0.04}}], "notes": ["A separate search over sites and conformers found no product of this equation alone that lies more than 0.05 eV below this path's.", "No rate is given, since the barrier or the vibrations that were calculated don't support one."], "states": {"about": "All of these are r²SCAN+rVV10's, unless a key names another method. An atom's number is its place in the cell, and a bonded neighbour is any atom within about 1.3 times the sum of the covalent radii, which at a saddle can be a mere contact. Energies count from the surface before the step, with any arriving gas far away. An imaginary wavenumber is from DFT's curvature along a direction that the optimiser's model gave, so its size is a lower limit. Stiff vibrations are the harmonic ones above 1300 cm⁻¹, of the atoms around the reacting bonds alone. Bader's charges are left out where their basins were doubtful, and on a slab with covalent bonds between like atoms, where their signs can mislead. Löwdin's are on another scale, and are too positive by the electrons that their orbitals miss, as their mean shows. A slab's gap and edges are those of the whole thin slab at its k-points, surface states and underside included, so they aren't the material's own. Those points omit Γ, so they can overstate even the slab's gap, and serve only to compare states. Where a molecule has no bound empty level, its LUMO is a state of its box. The dipole is the whole cell's, and is positive where its positive end is on top.", "in_order": [{"state": "the surface before the step", "is": "a minimum", "lengths_Å": {"Si72–Si46": 2.36}, "bonded_neighbours_Å": {"Si46": "Si43 2.36, Si45 2.36, Si37 2.36, Si72 2.36", "Si72": "Br73 2.22, Br75 2.22, Br74 2.22, Si46 2.36"}, "loewdin_charges_e": {"Si46": 0.01, "Si72": 0.7, "mean of all atoms": 0.04}, "gap_eV": {"r²SCAN+rVV10": 1.42, "HSE06-D3(BJ)": 1.85}, "band_edges_from_the_vacuum_eV": {"r²SCAN+rVV10": {"highest_filled": -5.33, "lowest_empty": -3.91}, "HSE06-D3(BJ)": {"highest_filled": -5.59, "lowest_empty": -3.74}}, "dipole_e_Å": -0.18}, {"state": "the first arriving gas", "is": "a molecule of HF", "lengths_Å": {"F76–H77": 0.92}, "stiff_vibrations_per_cm": [4095], "bonded_neighbours_Å": {"F76": "H77 0.92", "H77": "F76 0.92"}, "loewdin_charges_e": {"F76": -0.46, "H77": 0.53, "mean of all atoms": 0.04}, "homo_lumo_gap_eV": {"r²SCAN+rVV10": 9.73, "HSE06-D3(BJ)": 10.74}}, {"state": "the second arriving gas", "is": "a molecule of H₂O", "lengths_Å": {"O78–H79": 0.96}, "stiff_vibrations_per_cm": [1643, 3811, 3912], "bonded_neighbours_Å": {"O78": "H79 0.96, H80 0.96", "H79": "O78 0.96"}, "loewdin_charges_e": {"O78": -0.73, "H79": 0.43, "mean of all atoms": 0.04}, "homo_lumo_gap_eV": {"r²SCAN+rVV10": 7.22, "HSE06-D3(BJ)": 7.97}}, {"state": "the adsorbed complex", "is": "a minimum off the path, the lowest that was found with the gas whole, which may lie at another site", "energy_eV": -0.77, "lengths_Å": {"O78–H77": 1.62, "F76–H77": 0.95, "O78–H79": 0.96, "H80–Br74": 2.73, "F76–H66": 2.61}, "stiff_vibrations_per_cm": [1633, 3350, 3733, 3844], "bonded_neighbours_Å": {"H66": "Si49 1.49", "Br74": "Si72 2.24", "F76": "H77 0.95", "H77": "F76 0.95", "O78": "H79 0.96, H80 0.97", "H79": "O78 0.96", "H80": "O78 0.97"}, "loewdin_charges_e": {"H66": -0.03, "Br74": -0.16, "F76": -0.51, "H77": 0.47, "O78": -0.66, "H79": 0.43, "H80": 0.42, "mean of all atoms": 0.04}, "gap_eV": {"r²SCAN+rVV10": 1.42, "HSE06-D3(BJ)": 1.85}, "dipole_e_Å": -0.21}, {"state": "the path's start", "is": "a minimum", "energy_eV": -0.2, "lengths_Å": {"Si72–F76": 1.68, "O78–H77": 1.0, "Si46–H79": 5.31, "F76–H77": 2.05, "O78–H79": 0.98, "Si72–Si46": 2.39}}, {"state": "the saddle", "is": "a saddle", "energy_eV": 1.08, "lengths_Å": {"Si72–F76": 1.62, "O78–H77": 1.0, "Si46–H79": 2.16, "F76–H77": 2.53, "O78–H79": 1.07, "Si72–Si46": 3.19}, "angles_deg": {"H77–F76–Si72": 117, "Si46–Si72–F76": 73, "F76–H77–O78": 87, "H79–O78–H77": 105, "O78–H79–Si46": 161, "Si72–Si46–H79": 57}, "imaginary_wavenumber_per_cm": 124, "stiff_vibrations_per_cm": [1585, 1598, 1925, 3025, 3108], "bonded_neighbours_Å": {"Si46": "Si45 2.36, Si37 2.38, Si43 2.39", "Si72": "F76 1.62, Br75 2.22, Br73 2.25, Br74 2.30", "F76": "Si72 1.62", "H77": "O78 1.00", "O78": "H80 1.00, H77 1.00, H79 1.07", "H79": "O78 1.07"}, "loewdin_charges_e": {"Si46": -0.21, "Si72": 1.07, "F76": -0.48, "H77": 0.41, "O78": -0.48, "H79": 0.33, "mean of all atoms": 0.04}, "gap_eV": {"r²SCAN+rVV10": 1.35, "HSE06-D3(BJ)": 1.77}, "dipole_e_Å": 0.09}, {"state": "the path's end", "is": "a minimum", "energy_eV": -1.4, "lengths_Å": {"Si72–F76": 1.58, "O78–H77": 0.96, "Si46–H79": 1.49, "F76–H77": 3.4, "O78–H79": 2.9, "Si72–Si46": 4.86}, "stiff_vibrations_per_cm": [1635, 2180, 3765, 3859], "bonded_neighbours_Å": {"Si46": "H79 1.49, Si43 2.34, Si37 2.35, Si45 2.35", "Si72": "F76 1.58, Br73 2.18, Br75 2.18, Br74 2.19", "F76": "Si72 1.58", "H77": "O78 0.96", "O78": "H80 0.96, H77 0.96", "H79": "Si46 1.49"}, "loewdin_charges_e": {"Si46": 0.15, "Si72": 1.22, "F76": -0.46, "H77": 0.41, "O78": -0.72, "H79": -0.04, "mean of all atoms": 0.04}, "gap_eV": {"r²SCAN+rVV10": 1.42, "HSE06-D3(BJ)": 1.85}, "dipole_e_Å": 0.1}, {"state": "the surface after the step", "is": "a minimum", "lengths_Å": {"Si46–H79": 1.5}, "stiff_vibrations_per_cm": [2146], "bonded_neighbours_Å": {"Si46": "H79 1.50, Si37 2.35, Si45 2.35, Si43 2.35", "H79": "Si46 1.50"}, "loewdin_charges_e": {"Si46": 0.15, "H79": -0.05, "mean of all atoms": 0.04}, "gap_eV": {"r²SCAN+rVV10": 1.42, "HSE06-D3(BJ)": 1.85}, "band_edges_from_the_vacuum_eV": {"r²SCAN+rVV10": {"highest_filled": -5.04, "lowest_empty": -3.62}, "HSE06-D3(BJ)": {"highest_filled": -5.27, "lowest_empty": -3.43}}, "dipole_e_Å": 0.0}, {"state": "the first leaving gas", "is": "a molecule of H₂O", "lengths_Å": {"O78–H77": 0.96}, "stiff_vibrations_per_cm": [1642, 3812, 3911], "bonded_neighbours_Å": {"H77": "O78 0.96", "O78": "H77 0.96, H80 0.96"}, "loewdin_charges_e": {"H77": 0.43, "O78": -0.73, "mean of all atoms": 0.04}, "homo_lumo_gap_eV": {"r²SCAN+rVV10": 7.22, "HSE06-D3(BJ)": 7.97}}, {"state": "the second leaving gas", "is": "a molecule of SiBr₃F", "lengths_Å": {"Si72–F76": 1.58}, "bonded_neighbours_Å": {"Si72": "F76 1.58, Br73 2.18, Br74 2.18, Br75 2.18", "F76": "Si72 1.58"}, "loewdin_charges_e": {"Si72": 1.24, "F76": -0.46, "mean of all atoms": 0.07}, "homo_lumo_gap_eV": {"r²SCAN+rVV10": 5.86, "HSE06-D3(BJ)": 6.56}}]}, "structures": {"about": "Positions in Å of the reacting groups and the atoms that hold them, with the vacuum along +z. The minima and saddles are r²SCAN+rVV10's. The slab is periodic in its plane, so two bonded atoms may be printed a cell apart.", "the path's start": "Si37 5.75 5.56 13.86; Si43 1.93 5.55 13.82; Si45 3.85 2.24 13.79; Si46 3.83 4.43 14.66; Si72 3.67 4.23 17.03; Br73 4.23 6.51 17.38; Br74 1.70 4.70 18.38; Br75 5.43 3.43 18.17; F76 2.97 2.71 16.89; H77 1.17 1.74 16.99; O78 0.47 2.11 17.60; H79 -0.34 2.21 17.07; H80 0.84 3.07 17.92", "the saddle": "Si37 5.72 5.54 13.88; Si43 1.98 5.51 13.84; Si45 3.88 2.25 13.80; Si46 3.86 4.39 14.81; Si72 4.87 3.77 17.77; Br73 5.38 5.96 17.73; Br74 3.41 3.81 19.54; Br75 6.82 2.93 18.42; F76 4.27 2.39 17.17; H77 1.81 2.36 16.61; O78 1.77 3.30 16.96; H79 2.52 3.82 16.41; H80 2.10 3.31 17.90", "the path's end": "Si37 5.76 5.55 13.78; Si43 1.92 5.55 13.76; Si45 3.85 2.23 13.78; Si46 3.84 4.45 14.54; Si72 6.17 3.78 18.76; Br73 6.04 5.94 18.48; Br74 4.96 3.15 20.47; Br75 8.23 3.10 18.95; F76 5.53 3.09 17.49; H77 2.18 2.59 17.34; O78 2.07 3.26 18.01; H79 3.81 4.48 16.03; H80 2.77 3.08 18.64"}, "notes_on_the_results": {"doubts": ["The path's start lies 0.57 eV above the adsorbed complex. No path up to it was converged, so a higher saddle may lie there.", "At the path's start F76–H77 parted already. No saddle was located for that, and one may lie higher."]}, "run_times": ["relaxations with the learned potential PET-MAD and D3(BJ) (75 atoms): 34 s on 8 vCPUs (Intel Xeon).", "r²SCAN+rVV10 relaxation, with the learned potential PET-MAD choosing the steps, 12 runs (72 to 80 atoms): 21 to 264 s each on 16 vCPUs (AMD EPYC, Intel Xeon).", "r²SCAN+rVV10 single point, with a search for lower electronic states, 15 runs (72 to 80 atoms): 42 to 143 s each on 16 vCPUs (AMD EPYC, Intel Xeon).", "search for the step's paths with the learned potential PET-MAD and D3(BJ) (80 atoms): 2,148 s on 16 vCPUs (AMD EPYC).", "starts for a second search with the learned potential PET-MAD and D3(BJ) (80 atoms): 218 s on 8 vCPUs (AMD EPYC).", "searches for saddles and their ends with a learned potential, and not DFT (80 atoms): 275 s on one shared H100.", "single points on a second search's paths with the learned potential PET-MAD and D3(BJ) (80 atoms): 37 s on 4 vCPUs (Intel Xeon).", "r²SCAN+rVV10 relaxation of a molecule in the DFT code, with the learned potential PET-MAD choosing the steps, 5 runs (2 to 5 atoms): 11 to 36 s each on 8 vCPUs (AMD EPYC).", "r²SCAN+rVV10 single point of a molecule in the DFT code, with a search for lower electronic states, 5 runs (2 to 5 atoms): 12 to 33 s each on 8 vCPUs (AMD EPYC).", "r²SCAN+rVV10 search for saddles and their ends in the DFT code, with the learned potential PET-MAD choosing the steps (80 atoms): 845 s on 16 vCPUs (Intel Xeon).", "search for the lowest product with the learned potential PET-MAD and D3(BJ), 2 runs (77 to 80 atoms): 79 to 117 s each on 16 vCPUs (AMD EPYC).", "first guesses at the step's saddles with the learned potential PET-MAD and D3(BJ) (77 atoms): 205 s on 16 vCPUs (AMD EPYC).", "relaxations with a learned potential, and not DFT (72 atoms): 11 s on one shared H100.", "checks of the proposed structures with the learned potential PET-MAD and D3(BJ) (77 atoms): 19 s on 8 vCPUs (Intel Xeon).", "rev-vdW-DF2 single point of a molecule in the DFT code, with a search for lower electronic states, 4 runs (2 to 5 atoms): 9 to 17 s each on 8 vCPUs (AMD EPYC).", "RPBE single point of a molecule in the DFT code, with a search for lower electronic states, 4 runs (2 to 5 atoms): 6 to 9 s each on 8 vCPUs (AMD EPYC).", "HSE06-D3(BJ) single point of a molecule in the DFT code, with a search for lower electronic states, 4 runs (2 to 5 atoms): 12 to 22 s each on 8 vCPUs (AMD EPYC).", "ωB97M-V single point of a molecule in the DFT code, with a search for lower electronic states, 4 runs (2 to 5 atoms): 30 to 84 s each on 8 vCPUs (AMD EPYC).", "rev-vdW-DF2 single point, with a search for lower electronic states (75 atoms): 38 s on 16 vCPUs (AMD EPYC).", "RPBE single point, with a search for lower electronic states (75 atoms): 28 s on 16 vCPUs (AMD EPYC).", "HSE06-D3(BJ) single point, with a search for lower electronic states (75 atoms): 14 s on one H200.", "ωB97M-V single point, with a search for lower electronic states (75 atoms): 36 s on one H200.", "rev-vdW-DF2 single points on 4 structures in the DFT code, with a search for lower electronic states (80 atoms): 295 s on 16 vCPUs (AMD EPYC).", "RPBE single points on 4 structures in the DFT code, with a search for lower electronic states (80 atoms): 230 s on 16 vCPUs (Intel Xeon).", "HSE06-D3(BJ) single points on 4 structures in the DFT code, with a search for lower electronic states (80 atoms): 53 s on one H200.", "ωB97M-V single points on 4 structures in the DFT code, with a search for lower electronic states (80 atoms): 158 s on one H200.", "r²SCAN+rVV10 force constants by finite differences in the DFT code, 5 runs (72 to 80 atoms): 202 to 1,273 s each on 16 vCPUs (AMD EPYC, Intel Xeon).", "r²SCAN+rVV10 force constants by finite differences in the DFT code, 4 runs (2 to 5 atoms): 25 to 116 s each on 8 vCPUs (AMD EPYC).", "single points of a molecule or a capped cluster in HSE06-D3(BJ), ωB97M-V, r²SCAN+rVV10, in a triple-zeta basis, in the DFT code, 9 runs (2 to 22 atoms): 3 to 38 s each on 8 vCPUs (AMD EPYC, Intel Xeon).", "CCSD(T) of a molecule or a capped cluster in a triple-zeta basis, with MP2 in a quadruple-zeta one, in the DFT code, 4 runs (17 to 22 atoms): 47 to 214 s each on 32 vCPUs (AMD EPYC, Intel Xeon).", "CCSD(T) of a molecule or a capped cluster in a triple-zeta basis, with MP2 in a quadruple-zeta one, in the DFT code, 4 runs (2 to 14 atoms): 4 to 39 s each on 8 vCPUs (AMD EPYC).", "CCSD(T) of a molecule or a capped cluster in a triple-zeta basis, with MP2 in a quadruple-zeta one, in the DFT code (5 atoms): 14 s on 16 vCPUs (AMD EPYC)."]}